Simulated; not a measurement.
{"material": "amorphous Mg₀.₆P₀.₄O₁.₆ on Si", "family": "amorphous insulators on silicon, germanium and other cubic channels", "design": {"channel": "Si", "host": "Mg", "guest": "P", "share": 0.4, "nitrogen": 0}, "what": "one cell of amorphous Mg₀.₆P₀.₄O₁.₆", "formula": "Mg27O72P18", "method": "Quenched from the melt with the learned potential PET-MAD, which also gave the vibrations, and relaxed with its cell in r²SCAN (our DFT code). The gap with vibrations is from one snapshot, so its difference from the gap at rest is noisy. A gap is at Γ. It passes over one filled level for every 20 anions, and up to as many empty ones that are spread over fewer than ten atoms. The optical permittivity is from r²SCAN in VASP.", "check_against_measurements": {"summary": "This method failed its check, against internal photoemission from one group on 12 channels and photoemission from seven groups on silicon. Between channels, a change in the insulator's conduction edge over the channel's valence edge was 0.68 eV off (root mean square), where 0.5 was allowed and predicting no change gives 0.70. A change of insulator was 0.69 eV off for electrons, against 0.64, and 0.87 for holes, against 0.92. Without silica, both were about twice as far off as predicting no change. Against internal photoemission, the conduction edges of insulators other than silica lay 0.5 eV too low on silicon, on average, and 0.5 eV too high on germanium. Barriers for holes were 0.7 eV too high on average, and Al₂O₃'s and HfO₂'s on silicon 0.9 to 2.3 eV too high. Nine of the alloy channels weren't compared, SiGe among them. The channel's gap, which the barrier for electrons subtracts, is unchecked, as are the density, the permittivity and the bonds.", "properties": {}}, "caveats": ["By our own rule, a cell is partly crystallised if its cations' strongest Bragg peak is over half a perfect crystal's. Glassy ones have 0.15 to 0.4 of it, and some lie between.", "The hybrid's gaps of these glasses can miss those of real films by about 2 eV either way. Silica's is 9.9 eV against a measured 8.9 (Afanas'ev and Stesmans, 2000)."], "quench_ps": 14.7, "partly_crystallised": false, "density_g_cm3": 2.512, "optical_permittivity_zz": 2.25, "gap_ev": {"r2scan": 4.926, "hse06": 6.028, "dielectric_dependent_pbe0": 8.756, "dielectric_dependent_pbe0_with_vibrations": 8.315}, "cations": {"Mg": {"anions_around": 5.0, "median_bond_angstrom": 2.048}, "P": {"anions_around": 4.0, "median_bond_angstrom": 1.536}}, "largest_force_left_ev_angstrom": 0.031, "structure_from_learned_potential": {"lattice_angstrom": [[11.777, 0.0, 0.0], [0.0, 11.777, 0.0], [0.0, 0.0, 11.777]], "sites_fractional": [["Mg", 0.6552, 0.6945, 0.1155], ["O", 0.7241, 0.0414, 0.6341], ["Mg", 0.8188, 0.7771, 0.5994], ["O", 0.8248, 0.0995, 0.9625], ["O", 0.0269, 0.366, 0.0164], ["O", 0.6623, 0.8349, 0.6409], ["O", 0.4972, 0.7377, 0.0854], ["Mg", 0.0188, 0.4609, 0.8803], ["O", 0.6636, 0.334, 0.503], ["Mg", 0.7644, 0.4068, 0.3438], ["O", 0.5262, 0.3088, 0.6623], ["O", 0.05, 0.2327, 0.6183], ["O", 0.2027, 0.0767, 0.2486], ["O", 0.7742, 0.924, 0.7927], ["P", 0.2738, 0.1024, 0.8299], ["O", 0.6756, 0.1961, 0.8418], ["O", 0.0577, 0.5914, 0.9835], ["O", 0.6815, 0.4681, 0.8115], ["O", 0.0809, 0.6305, 0.74], ["O", 0.5644, 0.5029, 0.607], ["O", 0.1113, 0.9994, 0.5416], ["O", 0.8208, 0.3069, 0.9412], ["O", 0.104, 0.4526, 0.1929], ["O", 0.6162, 0.5359, 0.0844], ["O", 0.878, 0.5556, 0.839], ["Mg", 0.8605, 0.5334, 0.5257], ["P", 0.5856, 0.4251, 0.1504], ["O", 0.2173, 0.9814, 0.8217], ["Mg", 0.9579, 0.531, 0.1141], ["Mg", 0.8125, 0.9393, 0.9498], ["P", 0.0739, 0.6654, 0.6153], ["O", 0.4573, 0.4169, 0.1208], ["P", 0.1437, 0.281, 0.6887], ["O", 0.5642, 0.9788, 0.7656], ["O", 0.6501, 0.3258, 0.0911], ["O", 0.4554, 0.7319, 0.7211], ["Mg", 0.1936, 0.6877, 0.9874], ["P", 0.785, 0.5209, 0.7536], ["O", 0.3578, 0.5398, 0.7239], ["O", 0.7838, 0.7784, 0.434], ["O", 0.8751, 0.4213, 0.2074], ["Mg", 0.5032, 0.4417, 0.7717], ["Mg", 0.4244, 0.906, 0.7105], ["O", 0.2447, 0.3225, 0.6166], ["P", 0.6906, 0.6927, 0.394], ["O", 0.3175, 0.1037, 0.4733], ["O", 0.6143, 0.4265, 0.274], ["O", 0.3877, 0.7727, 0.2681], ["P", 0.8606, 0.7752, 0.0868], ["O", 0.4537, 0.3767, 0.4732], ["Mg", 0.8993, 0.3002, 0.5793], ["O", 0.9111, 0.8038, 0.9687], ["O", 0.0294, 0.8442, 0.4182], ["Mg", 0.2158, 0.4931, 0.6656], ["Mg", 0.8961, 0.0299, 0.7082], ["Mg", 0.4727, 0.8265, 0.3921], ["P", 0.1319, 0.3744, 0.0923], ["Mg", 0.3345, 0.2711, 0.478], ["Mg", 0.1503, 0.0973, 0.4133], ["O", 0.1107, 0.3876, 0.7572], ["O", 0.7502, 0.6286, 0.6827], ["P", 0.3948, 0.6426, 0.7986], ["Mg", 0.6484, 0.3458, 0.9263], ["Mg", 0.2574, 0.018, 0.0928], ["O", 0.3446, 0.2027, 0.16], ["O", 0.1158, 0.7946, 0.6067], ["O", 0.4836, 0.3185, 0.8875], ["O", 0.932, 0.9027, 0.6011], ["O", 0.1361, 0.25, 0.1521], ["O", 0.581, 0.7149, 0.4653], ["O", 0.1495, 0.5873, 0.548], ["O", 0.841, 0.4384, 0.6672], ["O", 0.4707, 0.9911, 0.3635], ["O", 0.2406, 0.3922, 0.0278], ["O", 0.7452, 0.8403, 0.0777], ["O", 0.5163, 0.1114, 0.5355], ["O", 0.3086, 0.6609, 0.1025], ["Mg", 0.9891, 0.6934, 0.8741], ["O", 0.8105, 0.222, 0.2814], ["P", 0.3809, 0.7672, 0.1401], ["P", 0.5527, 0.383, 0.555], ["P", 0.8031, 0.1938, 0.8759], ["O", 0.3281, 0.8729, 0.0862], ["O", 0.1156, 0.9941, 0.01], ["P", 0.102, 0.939, 0.8963], ["P", 0.8802, 0.1482, 0.3642], ["O", 0.299, 0.1349, 0.9508], ["O", 0.833, 0.6484, 0.0971], ["O", 0.9502, 0.6653, 0.574], ["O", 0.6604, 0.7177, 0.2737], ["O", 0.9347, 0.8151, 0.1833], ["O", 0.0028, 0.9781, 0.8267], ["O", 0.0066, 0.1885, 0.3614], ["O", 0.4104, 0.9208, 0.5473], ["O", 0.2999, 0.6984, 0.8606], ["Mg", 0.5879, 0.6702, 0.6275], ["Mg", 0.4483, 0.5733, 0.0446], ["O", 0.2316, 0.2648, 0.3426], ["O", 0.4817, 0.5843, 0.878], ["P", 0.6756, 0.9458, 0.7083], ["O", 0.739, 0.5741, 0.42], ["Mg", 0.8163, 0.2946, 0.1194], ["O", 0.8746, 0.1859, 0.767], ["Mg", 0.3827, 0.299, 0.0216], ["Mg", 0.8917, 0.8647, 0.332], ["P", 0.0458, 0.8905, 0.5353], ["Mg", 0.5204, 0.1866, 0.7783], ["O", 0.3761, 0.0924, 0.7535], ["O", 0.1836, 0.1886, 0.7793], ["O", 0.8684, 0.0235, 0.3395], ["O", 0.1168, 0.8114, 0.8967], ["Mg", 0.9982, 0.3646, 0.3106], ["P", 0.4296, 0.0336, 0.4781], ["O", 0.8351, 0.1719, 0.4874], ["P", 0.2376, 0.2013, 0.2295], ["Mg", 0.6718, 0.1618, 0.5278], ["O", 0.9107, 0.4028, 0.4462]]}, "structure_after_r2scan": {"lattice_angstrom": [[11.639, 0.076, 0.445], [0.076, 11.592, 0.161], [0.445, 0.161, 11.608]], "sites_fractional": [["Mg", 0.6346, 0.6316, 0.1478], ["O", 0.6512, 0.0734, 0.6689], ["Mg", 0.8111, 0.7806, 0.5868], ["O", 0.8431, 0.1331, 0.9862], ["O", 0.0654, 0.3356, 0.995], ["O", 0.675, 0.8527, 0.6694], ["O", 0.4733, 0.6708, 0.1167], ["Mg", 0.9896, 0.4341, 0.8806], ["O", 0.6665, 0.3607, 0.4786], ["Mg", 0.7599, 0.4114, 0.3284], ["O", 0.5396, 0.3044, 0.6446], ["O", 0.0714, 0.2431, 0.5803], ["O", 0.1901, 0.0773, 0.2743], ["O", 0.7833, 0.9717, 0.8033], ["P", 0.2762, 0.1157, 0.8211], ["O", 0.7004, 0.2103, 0.8503], ["O", 0.0362, 0.5713, 0.9628], ["O", 0.6791, 0.4693, 0.7911], ["O", 0.0848, 0.6417, 0.7102], ["O", 0.5554, 0.5138, 0.608], ["O", 0.0792, 0.0147, 0.564], ["O", 0.8441, 0.3352, 0.9225], ["O", 0.0963, 0.4612, 0.1695], ["O", 0.6318, 0.497, 0.0376], ["O", 0.8717, 0.5628, 0.8158], ["Mg", 0.8592, 0.5429, 0.501], ["P", 0.5882, 0.4095, 0.1345], ["O", 0.2311, 0.9841, 0.8321], ["Mg", 0.949, 0.5445, 0.1144], ["Mg", 0.8537, 0.9645, 0.9601], ["P", 0.0808, 0.6678, 0.5809], ["O", 0.458, 0.3969, 0.126], ["P", 0.1507, 0.2838, 0.6688], ["O", 0.5619, 0.9555, 0.8278], ["O", 0.6498, 0.295, 0.1007], ["O", 0.4369, 0.7358, 0.7463], ["Mg", 0.1517, 0.6775, 0.0222], ["P", 0.7862, 0.5238, 0.7326], ["O", 0.3456, 0.5408, 0.7326], ["O", 0.7843, 0.7911, 0.4161], ["O", 0.8725, 0.4107, 0.1822], ["Mg", 0.5017, 0.436, 0.7685], ["Mg", 0.4283, 0.9147, 0.7383], ["O", 0.2626, 0.3305, 0.61], ["P", 0.6858, 0.7087, 0.3906], ["O", 0.2979, 0.0968, 0.4969], ["O", 0.6197, 0.4623, 0.2462], ["O", 0.3653, 0.7283, 0.3042], ["P", 0.8847, 0.7643, 0.0856], ["O", 0.4538, 0.3977, 0.4681], ["Mg", 0.9113, 0.3084, 0.5567], ["O", 0.8861, 0.7918, 0.9541], ["O", 0.0171, 0.8862, 0.4046], ["Mg", 0.2151, 0.5019, 0.6558], ["Mg", 0.9408, 0.0297, 0.7156], ["Mg", 0.476, 0.811, 0.3778], ["P", 0.1451, 0.3749, 0.0804], ["Mg", 0.3635, 0.2611, 0.4735], ["Mg", 0.1374, 0.1271, 0.4435], ["O", 0.0983, 0.3823, 0.7407], ["O", 0.7494, 0.6301, 0.6552], ["P", 0.3805, 0.6318, 0.8185], ["Mg", 0.6565, 0.3634, 0.9258], ["Mg", 0.2622, 0.9892, 0.1405], ["O", 0.3454, 0.1668, 0.1509], ["O", 0.1235, 0.7996, 0.5631], ["O", 0.4978, 0.3106, 0.8849], ["O", 0.9279, 0.887, 0.6176], ["O", 0.1492, 0.2597, 0.1663], ["O", 0.5856, 0.7297, 0.484], ["O", 0.1632, 0.5858, 0.5191], ["O", 0.8493, 0.4409, 0.6467], ["O", 0.4307, 0.971, 0.3639], ["O", 0.266, 0.4048, 0.0308], ["O", 0.8489, 0.8813, 0.1393], ["O", 0.5003, 0.1352, 0.4783], ["O", 0.2669, 0.6467, 0.137], ["Mg", 0.9885, 0.6857, 0.8521], ["O", 0.7952, 0.232, 0.2926], ["P", 0.3615, 0.728, 0.1744], ["P", 0.5531, 0.4004, 0.5434], ["P", 0.8265, 0.2116, 0.877], ["O", 0.3444, 0.8498, 0.1235], ["O", 0.1379, 0.9738, 0.0352], ["P", 0.1185, 0.9356, 0.916], ["P", 0.8622, 0.1549, 0.3742], ["O", 0.2801, 0.1702, 0.9343], ["O", 0.8036, 0.663, 0.1169], ["O", 0.9584, 0.6689, 0.5409], ["O", 0.6306, 0.7418, 0.2793], ["O", 0.0007, 0.7244, 0.1298], ["O", 0.0128, 0.9904, 0.8649], ["O", 0.9915, 0.1901, 0.3623], ["O", 0.4313, 0.9393, 0.5735], ["O", 0.2862, 0.6645, 0.9061], ["Mg", 0.5794, 0.6813, 0.6465], ["Mg", 0.3868, 0.5397, 0.0467], ["O", 0.2571, 0.2643, 0.3425], ["O", 0.4735, 0.5661, 0.8823], ["P", 0.6691, 0.9622, 0.7431], ["O", 0.7385, 0.5875, 0.3956], ["Mg", 0.8177, 0.272, 0.1142], ["O", 0.9066, 0.1871, 0.7699], ["Mg", 0.39, 0.2786, 0.0161], ["Mg", 0.8877, 0.8851, 0.3058], ["P", 0.0349, 0.8993, 0.5294], ["Mg", 0.5482, 0.1832, 0.7809], ["O", 0.3903, 0.1015, 0.7523], ["O", 0.1789, 0.1736, 0.748], ["O", 0.8396, 0.0318, 0.3499], ["O", 0.1171, 0.8071, 0.9015], ["Mg", 0.9958, 0.3587, 0.2848], ["P", 0.4153, 0.0319, 0.4786], ["O", 0.8197, 0.178, 0.5031], ["P", 0.2442, 0.1937, 0.2366], ["Mg", 0.6469, 0.1834, 0.5352], ["O", 0.9116, 0.4121, 0.4201]]}, "run_times": ["r²SCAN and HSE06 on the channel's crystal in our DFT code (8 atoms): 26 s on 16 vCPUs (Intel Xeon).", "melt, quench and vibrations of the glass with PET-MAD, 6 runs (117 atoms): 2,552 to 2,746 s each on 4 vCPUs (AMD EPYC).", "r²SCAN relaxation of the glass in our DFT code, 6 runs (117 atoms): 123 to 1,277 s each on 16 vCPUs (AMD EPYC, Intel Xeon).", "levels of the glass in our DFT code, once with HSE06 and twice with dielectric-dependent PBE0, 6 runs (117 atoms): 252 to 378 s each on 16 vCPUs (AMD EPYC, Intel Xeon).", "melt and quench of the insulator on the channel with PET-MAD, 10 runs (234 atoms): 1,162 to 1,395 s each on 16 vCPUs (AMD EPYC, Intel Xeon).", "r²SCAN relaxation of the stack in our DFT code, 10 runs (234 atoms): 150 to 381 s each on 16 vCPUs (Intel Xeon)."]}